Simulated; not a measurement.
{"formula": "SrHfS3", "space_group": "P2_1/m", "property": "band gap", "method": {"name": "HSE06, without phonons or spin–orbit coupling, but for the values that name the coupling", "program": "dft", "known_error": "In our tests on 150 semiconductors to which it gave 1 to 4 eV, HSE06 missed the measured gap by 0.3 eV on average, and was up to about 1 eV too narrow in ionic ones."}, "notes": ["HSE06's band edges were sought on its k-mesh, at points where the ground state's bands lie at or near their edges, and where its own levels pointed to a narrower gap. So a place that symmetry doesn't fix is usually taken from those bands, and is only rough.", "The change that spin–orbit coupling makes to the gap is from HSE06 made self-consistent with it.", "Coordinates of k are in the reciprocal axes of the conventional cell."], "caution": "The crystal's structure or ground state is in some doubt; see the notes after the results.", "structure": {"cell": {"a": 7.762, "b": 3.812, "c": 8.19, "beta": 98.39}, "sites": [["Sr", "2e", 0.1483, 0.25, 0.2807], ["Hf", "2e", 0.6655, 0.25, 0.1682], ["S", "2e", 0.1346, 0.25, 0.896], ["S", "2e", 0.5661, 0.25, 0.8343], ["S", "2e", 0.7822, 0.25, 0.4492]], "relaxed_in": "r²SCAN", "starting_structure": "a calculated one from the Alexandria database"}, "values": {"band_gap_eV": 1.84, "gap_type": "indirect", "valence_top_at": "near k = (0.42, 0, 0.16)", "conduction_bottom_at": "Γ", "least_direct_gap_eV": 2.05, "least_direct_gap_at": "near k = (0.18, 0, 0.27)", "band_gap_with_spin_orbit_eV": 1.84, "least_direct_gap_with_spin_orbit_eV": 2.05}, "ground_state": {"method": "r²SCAN", "program": "dft", "energy_above_hull_meV_per_atom": 65, "band_gap_eV": 1.33, "band_gap_with_spin_orbit_eV": 1.33, "magnetic_order": "none"}, "notes_on_the_results": {"notes": ["The remaining notes are on the crystal's structure and ground state.", "The crystal lies 65 meV per atom above another structure of this formula, one from OQMD in space group Pnma."]}, "run_times": {"this_property": ["HSE06 single point with band energies, 2 runs (10 atoms): 14 s (18 k-points, bands at 3 k-points) and 16 s (72 k-points, bands at 4 k-points) on 16 vCPUs.", "HSE06+SOC single point with band energies (10 atoms, 18 k-points, bands at 3 k-points): 68 s on 16 vCPUs (Intel Xeon).", "Together these used 26 vCPU-minutes."]}}